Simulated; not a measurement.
{"formula": "SrCo3As2", "space_group": "P-1", "property": "magnetic ground state among collinear orders", "method": {"name": "r²SCAN", "program": "dft", "known_error": "On metals of V to Ni other than oxides and halides in our tests, it told rightly whether a magnet has a net moment or is an antiferromagnet in 82 of 96, made strong magnets' net moments 14% too large on average, and gave moments to 13 of 22 that have no magnetic order. Its competing phases and elements may have used any of our builds. Put on one zero, their energies agreed within 0.13 meV per atom in nine of ten, but about one magnetic run in fifty ended in another state."}, "notes": ["The moments are spins alone, and a site's is that within a sphere whose radius is about 0.4 of its atom's shortest bond.", "A label such as Co4 counts that element's sites, in the structure's order.", "r²SCAN puts the magnetic metals Cr, Fe and Co too low in energy beside many of their compounds, so one that has been made can seem unstable, most of all where that element is among its competing phases.", "Plain r²SCAN's moments in the antiferromagnetic metals that we tested were about right where the measured ones are large, but 1 to 2 μB too high where those are about 2 μB or less. Plain r²SCAN also gives moments, small or large, to many metals that have no magnetic order."], "caution": "Some of these results are doubtful; see the notes after them.", "values": {"magnetic_order": "antiferromagnetic", "kind_of_order_is_decided_in_this_method": true, "net_moment_μB_per_formula_unit": 0.0, "site_moments_μB": {"Co4": [1.67, -1.67], "Co3": [1.69, -1.69], "Co2": [1.68, -1.68], "Co1": [1.86, -1.86], "Co6": [1.8, -1.8], "Co5": [1.61, -1.61], "As4": [0.04, -0.04], "As1": [0.05, -0.05]}, "list_of_orders": [{"order": "parallel spins", "energy_meV_per_magnetic_atom": 0}, {"order": "spins opposed in none of the Co–Co pairs at 2.39 Å, none at 2.42 Å, none at 2.48 Å and all at 5.64 Å", "energy_meV_per_magnetic_atom": 0.8}, {"order": "spins opposed in none of the Co–Co pairs at 2.39 Å, none at 2.42 Å, 2/3 at 2.48 Å and none at 5.64 Å", "energy_meV_per_magnetic_atom": 21}, {"order": "spins opposed in none of the Co–Co pairs at 2.39 Å, none at 2.42 Å, 2/3 at 2.48 Å and all at 5.64 Å", "energy_meV_per_magnetic_atom": 25}, {"order": "the ground state's order (spins opposed in none of the Co–Co pairs at 2.39 Å, 1/4 at 2.42 Å, 1/6 at 2.48 Å and half at 5.64 Å)", "energy_meV_per_magnetic_atom": 27}, {"order": "spins opposed in all of the Co–Co pairs at 2.39 Å, none at 2.42 Å, 1/3 at 2.48 Å and all at 5.64 Å", "energy_meV_per_magnetic_atom": 66}]}, "structure": {"cell": {"a": 7.833, "b": 7.877, "c": 8.449, "alpha": 103.02, "beta": 116.87, "gamma": 104.93}, "sites": [["Sr", "2i", 0.2227, 0.0406, 0.4384], ["Sr", "2i", 0.2336, 0.545, 0.4517], ["Co", "2i", 0.074, 0.3917, 0.9715], ["Co", "2i", 0.0944, 0.8821, 0.9732], ["Co", "2i", 0.3097, 0.6865, 0.9078], ["Co", "2i", 0.3186, 0.1726, 0.9002], ["Co", "2i", 0.4535, 0.5247, 0.1257], ["Co", "2i", 0.4663, 0.0274, 0.1276], ["As", "2i", 0.1595, 0.8416, 0.7101], ["As", "2i", 0.1785, 0.3535, 0.7349], ["As", "2i", 0.2803, 0.2376, 0.171], ["As", "2i", 0.3047, 0.7538, 0.1956]], "relaxed_in": "r²SCAN", "starting_structure": "a calculated one from the Alexandria database"}, "ground_state": {"method": "r²SCAN", "program": "dft", "energy_above_hull_meV_per_atom": 95}, "notes_on_the_results": {"notes": ["By their coarse meshes of k-points, the list's energies can be several meV off.", "The crystal's relaxation began in space group C2/m with 12 atoms in the primitive cell, and didn't keep that symmetry.", "Spins are parallel out to 2.49 Å, and opposed in all of the Co5–Co5 pairs at 2.52 Å and in all of the Co4–Co5 pairs at 2.59 Å. The spins form (−1 1 1) layers 2.6 Å apart, two up and two down.", "This is the lowest state found from 43 collinear starts. The list's distances and energies, per Co, are from rougher runs with fewer k-points, on the structure relaxed from parallel spins. With the two compared states relaxed and with the full k-points, this state lies 4.3 meV per Co below parallel spins. The list leaves out further states, from +57 up.", "This order ends lower than in the list, after a relaxation that strains the crystal by up to 1.5% and shifts atoms by up to 0.18 Å."]}}